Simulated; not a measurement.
{"formula": "Na2Cr3NbSe8", "space_group": "P2/m", "property": "relaxed structure and formation energy", "method": {"name": "r²SCAN", "program": "dft", "known_error": "On compounds other than oxides and halides in our tests, it missed measured formation enthalpies by 0.06 eV per atom and volumes by 1.6% on average. Its competing phases and elements may have used any of our builds. Put on one zero, their energies agreed within 0.13 meV per atom in nine of ten, but about one magnetic run in fifty ended in another state."}, "notes": ["A learned potential took the relaxation's first steps, and DFT finished it. No distortion of lower symmetry was looked for, except any that an order of spins or orbitals brings, so the crystal may be unstable against one.", "The hull is built from a list of measured and predicted phases of these elements, in the same method. Most of those were relaxed by a learned potential and then loosely by DFT, which in a few left the potential's cell as it was.", "In our tests the cohesive energies of 22 transition metals missed by 0.4 eV per atom on average, and a compound carries its elements' errors in proportion.", "A label such as Cr1 counts that element's sites, in the structure's order.", "The formation energy is relative to bcc Na, antiferromagnetic bcc Cr, bcc Nb and trigonal Se.", "Our list of phases has no other structure of this formula, so none was compared.", "Its gap is called direct or indirect in the zone of the magnetic cell, which is twice as large as the crystal's primitive cell and folds its bands.", "r²SCAN can choose the wrong magnetic order, or give one to a crystal that really has none."], "caution": "Some of these results are doubtful; see the notes after them.", "structure": {"cell": {"a": 6.301, "b": 7.29, "c": 7.136, "beta": 91.07}, "sites": [["Na", "2i", 0, 0.2397, 0], ["Cr", "1g", 0.5, 0, 0.5], ["Cr", "2k", 0, 0.2527, 0.5], ["Nb", "1h", 0.5, 0.5, 0.5], ["Se", "2m", 0.1617, 0, 0.3057], ["Se", "2n", 0.1607, 0.5, 0.2891], ["Se", "4o", 0.3365, 0.2466, 0.7059]], "relaxed_in": "r²SCAN", "before_relaxation": {"source": "a calculated one, made by putting other elements into a structure from the Materials Project or the Crystallography Open Database and relaxing it with the learned potential PET-OMat", "space_group": "P2/m", "cell": {"a": 6.255, "b": 7.286, "c": 7.297, "beta": 91.07}, "sites": [["Na", "2i", 0, 0.2406, 0], ["Cr", "1g", 0.5, 0, 0.5], ["Cr", "2k", 0, 0.2535, 0.5], ["Nb", "1h", 0.5, 0.5, 0.5], ["Se", "2m", 0.1604, 0, 0.3092], ["Se", "2n", 0.1554, 0.5, 0.2919], ["Se", "4o", 0.3358, 0.2438, 0.704]]}}, "values": {"formation_energy_eV_per_atom": -0.99, "energy_above_hull_meV_per_atom": 11, "cohesive_energy_eV_per_atom": 3.79, "band_gap_eV": 0.33, "gap_is_direct": false, "least_direct_gap_eV": 0.35, "density_g_per_cm3": 4.69, "volume_Å3_per_atom": 23.41, "magnetic_order": "antiferromagnetic", "kind_of_order_is_decided_in_this_method": true, "net_moment_μB_per_formula_unit": 0.0, "dimensions_of_bonding": 3, "is_polar": false, "nearest_neighbours_Å": {"Cr–Se": 2.52, "Nb–Se": 2.59, "Na–Se": 2.96}, "neighbours": {"Na": "6 Se (2 at 2.96, 2 at 2.97 and 2 at 3.01 Å)", "Cr1 and Cr2": "6 Se at 2.52 to 2.57 Å [CrSe₆ octahedron]", "Nb": "6 Se at 2.59 Å [NbSe₆ octahedron]", "Se1": "3 Cr (1 at 2.52 and 2 at 2.53 Å) and 2 Na at 2.96 Å", "Se2": "2 Cr at 2.57 Å, 1 Nb at 2.59 Å and 2 Na at 2.97 Å", "Se3": "2 Cr at 2.55 and 2.56 Å, 1 Nb at 2.59 Å and 1 Na at 3.01 Å"}, "shortest_distances_of_other_pairs_Å": {"Na–Na": 3.5, "Na–Cr": 3.57, "Cr–Cr": 3.61, "Cr–Nb": 3.63}, "lowest_mixture_of_other_formulas": [{"formula": "NaCrSe2", "space_group": "R-3m", "share_of_atoms": 0.571, "formation_energy_eV_per_atom": -1.105, "structure_is_from": "the Materials Project"}, {"formula": "CrNbSe5", "space_group": "P2_1/m", "share_of_atoms": 0.167, "formation_energy_eV_per_atom": -0.759, "structure_is_from": "the Materials Project"}, {"formula": "NbSe2", "space_group": "P6_3/mmc", "share_of_atoms": 0.143, "formation_energy_eV_per_atom": -1.006, "structure_is_from": "the Materials Project"}, {"formula": "Cr2Se3", "space_group": "R-3", "share_of_atoms": 0.119, "formation_energy_eV_per_atom": -0.834, "structure_is_from": "the Materials Project"}], "energy_above_that_mixture_meV_per_atom": 11}, "notes_on_the_results": {"notes": ["Through its 6 Se, Na shares faces with 2 Cr, edges with 2 Na, and corners with 8 Cr and 4 Nb. Through its 6 Se, Cr1 shares edges with 4 Cr and 2 Nb, and corners with 8 Na. Through its 6 Se, Cr2 shares faces with 2 Na, edges with 4 Cr and 2 Nb, and corners with 4 Na. Through its 6 Se, Nb shares edges with 6 Cr, and corners with 8 Na.", "Without a U, the gap in r²SCAN of a compound with moments on an open d shell can be several times too narrow."]}, "run_times": {"relaxation_and_ground_state": ["The learned potential PET-OMat, first guess at the structure, which DFT may not use (14 atoms): 6 s on 4 vCPUs (AMD EPYC).", "r²SCAN single point, 9 runs (14 atoms): from 17 s (40 k-points, spin-polarised, light settings) to 49 s (36 k-points, spin-polarised, light settings) on 4 vCPUs (Intel Xeon), summing to 4.2 min.", "r²SCAN single point, 19 runs (spin-polarised): from 5 s (28 atoms, 20 k-points, light settings) to 51 s (28 atoms, 63 k-points) on 16 vCPUs, summing to 6.9 min.", "r²SCAN relaxation, 2 runs (spin-polarised, 5 steps): 20 s (28 atoms, 30 k-points) and 37 s (14 atoms, 54 k-points) on 16 vCPUs.", "r²SCAN single point with band energies, 3 runs (28 atoms, 63 k-points, spin-polarised): from 67 s (bands at 5 k-points) to 3.4 min (bands at 82 k-points) on 16 vCPUs (Intel Xeon), summing to 7.2 min.", "Together these used 4.3 vCPU-hours."]}}